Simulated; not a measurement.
{"formula": "BaSi2", "space_group": "P-3m1", "property": "Seebeck coefficient against doping and temperature", "of": {"carriers": "electrons"}, "method": {"name": "Boltzmann equation at a constant relaxation time, on HSE06's bands with spin–orbit coupling", "program": "The DFT code and BoltzTraP2 26.3.1", "known_error": "In our tests on five undoped semimetals at 300 K, it had the wrong sign in two, and missed the measured coefficients by 8 to 79 μV/K, while it gave another, Fe₂VAl, a false gap of about 1 eV. In later tests with the DFT code on ScAs and WSi₂, whose bands overlap by over 1 eV, it had the right signs, and missed their small coefficients by up to 7 μV/K. Our only test on a doped crystal whose bands overlap by over 0.1 eV in r²SCAN was Cu₃SbSe₄, which is really a semiconductor, and there it missed measured coefficients by up to 370 μV/K. Our tests had bands that were fitted to HSE06's levels at fewer k-points."}, "notes": ["Each mass is that of one parabolic band with as many electrons and the same conductivity or Seebeck coefficient. Those are of the electrons alone, and count the undoped crystal's own among them.", "The values without an axis are for grains of all orientations side by side.", "While one sign of carrier conducts, the coefficient depends on how the relaxation time changes with energy, and not on its length. The second set of values has scattering in proportion to the density of states, which in doped crystals missed measurements by more, nearly always falling short, and sometimes had the wrong sign. Among undoped semimetals it had the measured sign in CoSi, NbP, NbAs, TaAs and ScAs, but on r²SCAN's bands not in Fe₂VAl.", "Doping only moves the Fermi level in the static crystal's bands, which is crude at 10²¹ per cm³. Phonon drag and polarons are left out, and whether the crystal can be so doped or so heated isn't calculated.", "The remaining notes are on the crystal's structure and ground state.", "The measured crystal that matches it was made under high pressure, and may be only metastable at normal pressure.", "A real form can lie above another if it is made at high pressure or temperature. DFT can also misrank two forms, as r²SCAN puts rutile above anatase, and hcp Co above bcc."], "caution": "Some of these results are doubtful; see the notes after them.", "structure": {"cell": {"a": 4.058, "c": 5.37}, "sites": [["Ba", "1a", 0, 0, 0], ["Si", "2d", "1/3", "2/3", 0.4365]], "relaxed_in": "r²SCAN", "starting_structure": "a measured one from the Crystallography Open Database"}, "values": {"net_doping_per_cm3": [1e+18, 1e+19, 1e+20, 1e+21], "seebeck_coefficient_microvolt_per_K": {"300 K": [-1, -1, -2, -5], "600 K": [-4, -4, -4, -10], "900 K": [-7, -7, -8, -14]}, "seebeck_coefficient_with_scattering_by_density_of_states_microvolt_per_K": {"300 K": [-6, -6, -6, -12], "600 K": [-14, -14, -14, -18], "900 K": [-20, -21, -21, -23]}, "seebeck_coefficient_by_axis_microvolt_per_K": {"a": {"300 K": [-3, -3, -4, -7], "600 K": [-8, -8, -8, -13], "900 K": [-12, -13, -13, -19]}, "c": {"300 K": [5, 5, 5, 1], "600 K": [7, 7, 7, 2], "900 K": [9, 9, 8, 3]}}, "conductivity_over_relaxation_time_1e18_per_ohm_m_s": {"300 K": [230, 230, 230, 240], "600 K": [230, 230, 230, 250], "900 K": [240, 240, 240, 250]}, "conductivity_over_relaxation_time_by_axis_1e18_per_ohm_m_s": {"a": {"300 K": [260, 260, 260, 280], "600 K": [260, 260, 260, 280], "900 K": [270, 270, 270, 290]}, "c": {"300 K": [180, 180, 180, 170], "600 K": [180, 180, 180, 170], "900 K": [180, 180, 180, 170]}}, "undoped_seebeck_coefficient_microvolt_per_K": {"300 K": -1, "600 K": -4, "900 K": -7}, "undoped_seebeck_coefficient_with_scattering_by_density_of_states_microvolt_per_K": {"300 K": -6, "600 K": -14, "900 K": -20}, "undoped_seebeck_coefficient_by_axis_microvolt_per_K": {"a": {"300 K": -3, "600 K": -8, "900 K": -12}, "c": {"300 K": 5, "600 K": 7, "900 K": 9}}, "undoped_conductivity_over_relaxation_time_1e18_per_ohm_m_s": {"300 K": 230, "600 K": 230, "900 K": 240}, "undoped_conductivity_over_relaxation_time_by_axis_1e18_per_ohm_m_s": {"a": {"300 K": 260, "600 K": 260, "900 K": 270}, "c": {"300 K": 180, "600 K": 180, "900 K": 180}}, "undoped_carriers_of_each_sign_per_cm3": {"300 K": 1.4e+21, "600 K": 1.5e+21, "900 K": 1.5e+21}, "fermi_level_above_the_conduction_band_bottom_eV": {"300 K": [0.53, 0.53, 0.54, 0.65], "600 K": [0.53, 0.53, 0.54, 0.65], "900 K": [0.54, 0.54, 0.55, 0.65]}, "conductivity_mass_in_electron_masses": {"300 K": [0.29, 0.29, 0.29, 0.31], "600 K": [0.3, 0.3, 0.3, 0.31], "900 K": [0.3, 0.3, 0.3, 0.32]}, "seebeck_mass_in_electron_masses": {"300 K": [0.73, 0.73, 0.73, 0.75], "600 K": [0.73, 0.73, 0.73, 0.75], "900 K": [0.74, 0.74, 0.74, 0.75]}, "highest_power_factor_over_relaxation_time_1e10_W_per_m_K2_s": {"300 K": 0.64, "600 K": 2.3, "900 K": 4.9}, "doping_at_that_power_factor_per_cm3": {"300 K": 1e+21, "600 K": 1e+21, "900 K": 1e+21}, "seebeck_coefficient_at_that_power_factor_microvolt_per_K": {"300 K": -5, "600 K": -10, "900 K": -14}, "overlap_of_these_bands_eV": 1.44}, "ground_state": {"method": "r²SCAN", "program": "dft", "energy_above_hull_meV_per_atom": 31, "magnetic_order": "none"}, "notes_on_the_results": {"notes": ["Those differ slightly, which adds to the error of any difference between the runs, and can by itself fail a check.", "HSE06's levels were calculated at every k-point. A rough fit to them, from r²SCAN's bands, served only to choose the first of those k-points.", "The bands have an overlap of 1.44 eV, against an overlap of 1.27 eV in r²SCAN with spin–orbit coupling. A narrow gap or an overlap can change much with the method, and these results with it.", "Within 0.3 eV of their bottom, the conduction bands have minima at a point near k = (0.45, 0, 0.11) (6 valleys). Here k is in the reciprocal axes of the conventional cell. Valleys with a barrier of under 15 meV between them count as one. Where two bands cross, the interpolation can make the crossing look like a valley.", "The sums count the calculated bands' states within 1.2 eV of the band edges, with BoltzTraP2's limit on the Fermi function's argument (fd._FD_XMAX) set to 60. For the second set, our script finds the mean squared velocity at each energy in bins of 0.005 meV, on up to eight randomly shifted k-meshes.", "BoltzTraP2 interpolated the bands from 786 k-points that symmetry leaves distinct, and misses further points in and around the overlap by about 3 meV. As a check, the sums were repeated with those further points in the interpolation, and on a coarser mesh of the interpolated bands, each time with other random shifts. That changes the given tables of Seebeck coefficients and conductivities by 1% or less, with a coefficient's size taken as at least 86 μV/K and at most 500.", "If the real crystal has a gap, even HSE06 may leave it too narrow or closed, since the structure was relaxed without one, which can move the bonds that set it.", "The undoped crystal's own electrons and holes change the coefficient by 10 μV/K or more up to 10²¹ per cm³ at 300 K, up to 10²¹ at 600 K and up to 10²¹ at 900 K, and the second set's often at heavier doping and lower temperature too. Those values hang on the overlap, and on giving electrons and holes the same relaxation time.", "The undoped values hang on the overlap, and the coefficient above all on the assumption that electrons and holes have the same relaxation time.", "The highest power factor is sought among the dopings of 10¹⁷ to 10²¹ per cm³ that give the coefficient the carriers' own sign, and leave the Fermi level within 0.5 eV of the overlap. At 300, 600 and 900 K it is still rising at one of those limits. At 300, 600 and 900 K its coefficient is under 100 μV/K in size, so the carriers' own conduction of heat would leave a poor thermoelectric.", "The remaining notes are on the crystal's structure and ground state.", "The crystal lies 31 meV per atom above another structure of this formula, one from the Materials Project in space group Pnma."]}, "run_times": {"this_property": ["r²SCAN+SOC single point with band energies, 5 runs (3 atoms, 800 k-points): from 4 s (bands at 51 k-points) to 11 s (bands at 216 k-points) on 16 vCPUs (AMD EPYC), summing to 44 s.", "r²SCAN+SOC single point with band energies, 3 runs (3 atoms, 800 k-points): from 12 s (bands at 4 k-points) to 15 s (bands at 17 k-points) on 4 vCPUs (AMD EPYC), summing to 41 s.", "Gaussian-process model of a hybrid's correction to the bands, 5 runs: 1 to 2 s each on 4 vCPUs (AMD EPYC), summing to 9 s.", "HSE06+SOC single point with band energies, 4 runs (3 atoms, 100 k-points, light settings): from 25 s to 28 s (both of those: bands at 20 k-points) on 16 vCPUs (AMD EPYC), summing to 1.8 min.", "HSE06+SOC single point with band energies, 5 runs (3 atoms, 100 k-points, light settings): from 68 s (bands at 3 k-points) to 89 min (bands at 415 k-points) on 16 vCPUs (Intel Xeon), summing to 2.9 h.", "BoltzTraP2, band interpolation and Boltzmann transport, 3 runs (3 atoms, 5 bands): from 69 s (826 irreducible k-points) to 87 s (786 irreducible k-points) on 4 vCPUs (AMD EPYC), summing to 3.9 min.", "BoltzTraP2, band interpolation and search for valleys (3 atoms, 5 bands, 786 irreducible k-points): 56 s on 4 vCPUs (AMD EPYC).", "Together these used 48 vCPU-hours."]}}